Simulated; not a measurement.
{"title": "Diffusion of B through PtAl₂, as an interstitial", "series": ["B in intermetallic compounds, between the sites", "Light impurities in PtAl₂, between the sites"], "method": "Plane-wave PAW DFT in VASP 6.6.1, in a neutral periodic cell of the ideal crystal, of fixed size, with no spin–orbit coupling. The supercells have no spin, though PBEsol tested the guest's main structures for a moment. The learned potentials PET-OMat-S 1.0 and PET-MAD-S 1.6 proposed structures and shaped the optimiser's steps, and give none of the values. r²SCAN relaxed them with quicker settings: a coarse 2×2×2 k-mesh, a smearing of 0.2 eV, a cutoff of 400 eV, and softer PAW datasets, some with fewer semicore shells. Those also gave the guest's force constants, by central differences with the host held still. Its final energies are single points at 500 eV, with the recommended or harder datasets, on a 5×5×5 mesh in the coarse mesh's density (Harris's energy), extrapolated from a smearing of 0.1 eV to none. For those each structure was given any symmetry that it had within 0.1 Å, and stretched to those datasets' lattice, which was relaxed at 800 eV. r²SCAN+rVV10, PBEsol and RPBE gave single points at those structures on the coarse mesh, stretched to each one's own lattice (for r²SCAN+rVV10 only to first order, by the pressure), and take r²SCAN's correction for the mesh and its force constants. Each relaxed its own gases and elements.", "search": "Between them the potentials found 21 forms and tried 159 paths. r²SCAN's runs on those that could matter numbered 34 for single points, 1 for relaxations and 9 for searches for saddles. Each new saddle that converged was followed down to its ends. Twenty random cases were searched again, harder and from another seed but with the same potentials. They gave no path that was over 0.02 eV (1%) lower. The guest may push out a host atom that stays near, but the crystal has no other defect. In a real film, grain boundaries are often much faster than the lattice.", "definitions": "A migration barrier is the highest saddle of the lowest path found on which the guest can travel without end in those directions, over its lowest form. Directions are on the conventional cell's three axes. The diffusivity is a lone interstitial's, from harmonic transition-state theory for each hop found, summed over the crystal's network of them. It counts only the guest's own vibrations, and leaves out the host's, tunnelling, recrossing, expansion, melting and changes of phase. The theory fails where a barrier is under a few kT, and an error of 0.1 eV is 0.75 decades at 400 °C. The activation energy and D₀ are those of the tangent to ln D against 1/kT. The permeability is the interstitials' steady flux times a film's thickness, with 1 bar of each named gas on one side and no guest on the other. It assumes a dilute solution, surfaces in equilibrium with the gases, and that no compound of the guest forms, so under a reactive gas it's only a coefficient, to be scaled down to the guest's real activity. A relaxation volume is the defect's swelling of the crystal at a fixed shape: the rise in the cell's pressure times its volume, over the bulk modulus for an even scaling of the perfect crystal. A free crystal's can differ much where the crystal is anisotropic or its atoms shift under pressure, and a small one even in sign. The strain energy is roughly what the even swelling would release, and hasn't been taken off.", "known_errors": "The main method was set against measurements of B, C, N or O in compounds: 1 of its activation energies was off by 8% (0.17 eV too high). That had too few cases for a verdict. Any other quantity here is unchecked. In tests, a still finer mesh moved barriers by up to 0.04 eV (3%) in eight cases, harder datasets at 600 eV by up to 0.01 eV (1%) in six, and a self-consistent density by as much in five. The fine mesh's own correction can be 0.2 eV (about 10%), so the path that the coarse one chose may not be quite the lowest. The cell's size wasn't tested. Relaxation volumes come from the coarse mesh, and were up to 12% off for five interstitials, and probably about 20% for copper's vacancy, though one doubtful test gave 50%. A hop that seemed to lie well under the highest had only one single point, which can miss its top.", "doubts": ["Some of these results are doubtful; see the notes after them."], "host": {"name": "PtAl₂", "structure": "fluorite", "space_group": "Fm-3m (225)", "r²SCAN lattice constants, Å": [5.902, 5.902, 5.902], "r²SCAN bulk modulus, under a uniform stretch with no relaxation, GPa": 143, "supercell": "96 sites, about 12 Å or more from their images", "formation energy, eV per atom": {"r²SCAN": -0.98, "r²SCAN+rVV10": -0.95, "PBEsol": -0.87, "RPBE": -0.89}, "r²SCAN mean Bader charges, e": {"Pt": -3.83, "Al": 1.91}}, "traps": "In r²SCAN, the Al vacancy binds this guest by 1.06 eV. In r²SCAN, the Pt vacancy binds this guest by 2.61 eV. Such traps lower the effective diffusivity, but not the steady permeation by interstitials.", "values": {"migration barrier in all three dimensions, eV": {"static": {"r²SCAN": 1.38, "r²SCAN+rVV10": 1.52, "PBEsol": 1.53, "RPBE": 1.15}, "with zero-point energies": {"r²SCAN": 1.4, "r²SCAN+rVV10": 1.55, "PBEsol": 1.56, "RPBE": 1.18}}, "agreement": "r²SCAN, r²SCAN+rVV10, PBEsol and RPBE put the lowest static barrier from 1.15 to 1.53 eV, a spread of 28% of r²SCAN's value.", "diffusivity": {"log₁₀ D, with D in m²/s": {"100 °C": {"r²SCAN": -25.6, "r²SCAN+rVV10": -27.5, "PBEsol": -27.6, "RPBE": -22.5}, "400 °C": {"r²SCAN": -17.1, "r²SCAN+rVV10": -18.1, "PBEsol": -18.2, "RPBE": -15.3}, "800 °C": {"r²SCAN": -13.2, "r²SCAN+rVV10": -13.8, "PBEsol": -13.9, "RPBE": -12.1}}, "activation energy at 400 °C, eV": {"r²SCAN": 1.41, "r²SCAN+rVV10": 1.56, "PBEsol": 1.56, "RPBE": 1.18}, "log₁₀ D₀ at 400 °C, with D₀ in m²/s": {"r²SCAN": -6.5, "r²SCAN+rVV10": -6.5, "PBEsol": -6.5, "RPBE": -6.5}}, "log₁₀ of the permeability, in atoms m⁻¹ s⁻¹": {"under B₂H₆ and H₂": {"100 °C": {"r²SCAN": -9.5, "r²SCAN+rVV10": -8.7, "PBEsol": -8.1, "RPBE": -7.1}, "400 °C": {"r²SCAN": 7.3, "r²SCAN+rVV10": 7.8, "PBEsol": 8.1, "RPBE": 8.7}, "800 °C": {"r²SCAN": 15.2, "r²SCAN+rVV10": 15.5, "PBEsol": 15.7, "RPBE": 16.0}}}}, "the lowest form, in r²SCAN": {"form": "The guest is on a site of Pt, 0.22 Å from its centre. An atom of Pt (3.3 Å from the guest) lies off the sites, or shares one.", "guest's nearest atoms' distances, Å": {"Al": [2.34, 2.34, 2.34, 2.34, 2.51, 2.51, 2.51, 2.51]}, "guest's Bader charge, e": -3.01, "guest's Bader volume, Å³": 24.3, "quanta of the guest's vibrations, meV": [45, 46, 46], "relaxation volume, Å³": -5.4, "strain energy of the fixed cell, eV": 0.01, "atoms around the guest (x y z from it, Å)": "Al 1.40 -1.25 1.40; Al -1.40 -1.25 1.40; Al 1.40 -1.25 -1.40; Al -1.40 -1.25 -1.40; Al 1.41 1.52 1.41; Al -1.41 1.52 1.41; Al 1.41 1.52 -1.41; Al -1.41 1.52 -1.41; Pt 0.00 3.26 0.00"}, "the highest saddle for travel in all three dimensions, in r²SCAN": {"on a hop in which": "the guest moves 1.74 Å", "form": "The guest lies 1.48 Å from the nearest site, which is one of Al.", "guest's nearest atoms' distances, Å": {"Al": [2.0, 2.0], "Pt": [2.0, 2.0]}, "guest's Bader charge, e": -0.81, "guest's Bader volume, Å³": 12.8, "quanta of the guest's vibrations across the path, meV": [96, 99], "relaxation volume, Å³": 13.3, "strain energy of the fixed cell, eV": 0.05, "atoms around the guest (x y z from it, Å)": "Al 0.00 2.00 0.00; Al 0.00 -2.00 0.00; Pt 1.41 0.00 -1.41; Pt -1.41 0.00 1.41; Al -0.04 1.50 -2.95; Al -0.04 -1.50 -2.95; Al 0.04 1.50 2.95; Al 0.04 -1.50 2.95; Al -2.95 1.50 -0.04; Al -2.95 -1.50 -0.04; Al 2.95 1.50 0.04; Al 2.95 -1.50 0.04"}, "path": {"about": "These hops can be repeated without end, with any steps between forms that differ by under 0.35 Å, which are taken to have no barrier and aren't listed. Energies here are r²SCAN's with the quicker settings, which can be 0.1 eV or more off, over form A, which is the lowest. A form with no energy wasn't fully relaxed in DFT, and its shape may be a learned potential's. A is in none of these hops, so the barrier includes their forms' height over it, and reaching them from A may cost more.", "forms": {"A": {"energy, eV": 0.0, "form": "The guest is on a site of Pt, 0.22 Å from its centre. An atom of Pt (3.3 Å from the guest) lies off the sites, or shares one.", "guest's nearest atoms' distances, Å": {"Al": [2.34, 2.34, 2.34, 2.34, 2.51, 2.51, 2.51, 2.51]}}, "B": {"energy, eV": null, "form": "The guest lies 1.58 Å from the nearest site, which is one of Al.", "guest's nearest atoms' distances, Å": {"Al": [2.07, 2.47, 2.48, 2.49], "Pt": [2.3, 2.31, 2.32]}}, "C": {"energy, eV": null, "form": "The guest lies 1.71 Å from the nearest site, which is one of Al.", "guest's nearest atoms' distances, Å": {"Al": [2.09, 2.09], "Pt": [2.09, 2.1]}}}, "hops": [{"from": "B", "to": "C", "in which": "the guest moves 0.69 Å", "top, eV": 1.33}, {"from": "C", "to": "C", "in which": "the guest moves 1.74 Å", "top, eV": 1.43}, {"from": "C", "to": "B", "in which": "the guest moves 0.69 Å", "top, eV": 1.33}]}, "notes_on_the_results": {"doubts": ["In the lowest interstitial at least one of the host's atoms has left its own site, which may take a high barrier. The values assume that such an atom stays near, though it may go off altogether and leave the guest with a vacancy. By the quicker settings, the guest in the undisturbed crystal lies about 1.2 eV higher, and would have a higher solution energy, a stronger binding to vacancies and perhaps a lower barrier, by up to that much."]}, "run_times": ["a perfect crystal, relaxed in r²SCAN in VASP, 5 runs (1 to 12 atoms): 50 to 417 s each on 32 vCPUs (AMD EPYC, Intel Xeon).", "a perfect crystal, relaxed in PBEsol in VASP, 4 runs (1 to 12 atoms): 27 to 209 s each on 32 vCPUs (AMD EPYC, Intel Xeon).", "a perfect crystal, relaxed in RPBE in VASP, 4 runs (1 to 12 atoms): 27 to 324 s each on 32 vCPUs (AMD EPYC).", "a perfect crystal, relaxed in r²SCAN+rVV10 in VASP, 4 runs (1 to 12 atoms): 52 to 400 s each on 32 vCPUs (AMD EPYC, Intel Xeon).", "a reference gas, relaxed in r²SCAN in VASP, with its vibrations, 2 runs (2 to 8 atoms): 197 to 926 s each on 16 vCPUs (AMD EPYC).", "a reference gas, relaxed in PBEsol in VASP, with its vibrations, 2 runs (2 to 8 atoms): 195 to 347 s each on 16 vCPUs (AMD EPYC).", "a reference gas, relaxed in RPBE in VASP, with its vibrations, 2 runs (2 to 8 atoms): 90 to 338 s each on 16 vCPUs (AMD EPYC).", "a reference gas, relaxed in r²SCAN+rVV10 in VASP, with its vibrations, 2 runs (2 to 8 atoms): 550 to 2,376 s each on 16 vCPUs (AMD EPYC).", "single points in r²SCAN and r²SCAN+rVV10 in VASP, with Bader charges by critic2, and r²SCAN's levels on the fine mesh, 7 runs (96 to 97 atoms): 1,181 to 3,395 s each on 32 vCPUs (AMD EPYC, Intel Xeon).", "a PBEsol single point in VASP, on the coarse mesh, 7 runs (96 to 97 atoms): 261 to 416 s each on 16 vCPUs (AMD EPYC, Intel Xeon).", "a RPBE single point in VASP, on the coarse mesh, 7 runs (96 to 97 atoms): 268 to 459 s each on 16 vCPUs (AMD EPYC, Intel Xeon).", "a search for forms and paths with the learned potential PET-OMat-S 1.0, which only proposes structures (97 atoms): 816 s on 8 vCPUs (Intel Xeon).", "a search for forms and paths with the learned potential PET-MAD-S 1.6, which only proposes structures (97 atoms): 1,236 s on 8 vCPUs (AMD EPYC).", "the choice of the next runs, with any further paths from the learned potential PET-OMat-S 1.0, 12 runs: 3 to 57 s each on 4 vCPUs (AMD EPYC, Intel Xeon).", "a r²SCAN single point in VASP, to screen a proposed structure, 34 runs (97 atoms): 183 to 429 s each on 16 vCPUs (AMD EPYC, Intel Xeon).", "a r²SCAN relaxation in VASP, with the guest's force constants (97 atoms): 790 s on 32 vCPUs (AMD EPYC).", "a r²SCAN search for a saddle in VASP, with the guest's force constants and a descent to its ends, 8 runs (97 atoms): 879 to 5,981 s each on 32 vCPUs (AMD EPYC, Intel Xeon).", "a r²SCAN search for a saddle in VASP, from an elastic band, with the guest's force constants and a descent to its ends (97 atoms): 9,556 s on 32 vCPUs (AMD EPYC).", "PBEsol single points in VASP, with and without spin, 2 runs (97 atoms): 619 to 638 s each on 16 vCPUs (AMD EPYC, Intel Xeon)."]}